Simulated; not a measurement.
{"formula": "LaRuIn", "space_group": "C2/m", "property": "Mössbauer parameters", "of": {"nucleus": "99Ru"}, "method": {"name": "r²SCAN", "program": "dft", "known_error": "In our tests its isomer shifts missed 11 measured ones by 0.06 mm/s on average, of a range of 1.9."}, "notes": ["The parameters are for atoms at rest. Velocities are for the γ ray of 89.4 keV. The coupling is eQVzz, for the excited level's tabulated quadrupole moment Q of +231 mb (Stone, IAEA, INDC(NDS)-0833, 2021).", "The isomer shift is against Ru metal, from the density at the nucleus by a straight line that is fitted to the measured shifts of 11 sites. Four of those are complex ions, which we calculated in salts of our own choice. We haven't compared this nucleus's calculated couplings with measured ones.", "Spin–orbit coupling is left out, which can move the gradients at and beside In. In our tests it moved some heavy elements' by next to nothing, and Bi's in Bi₂Se₃ by over half."], "values": {"sites": {"Ru": {"isomer_shift_mm_per_s": -0.46, "quadrupole_coupling_mm_per_s": 1.29, "Vzz_1e21_V_per_m2": 16.6, "asymmetry": 0.69, "Vzz_axis": "along c"}}}, "structure": {"cell": {"a": 12.051, "b": 4.93, "c": 5.038, "beta": 106.7}, "sites": [["La", "4i", 0.1314, 0, 0.3388], ["Ru", "4i", 0.192, 0, 0.8443], ["In", "4i", 0.4148, 0, 0.1878]], "relaxed_in": "r²SCAN", "starting_structure": "a calculated one from the Alexandria database"}, "ground_state": {"method": "r²SCAN", "program": "dft", "energy_above_hull_meV_per_atom": 9, "magnetic_order": "none"}, "notes_on_the_results": {"notes": ["By Löwdin's projections, Ru's d orbitals hold 7.52 electrons, and dxy + dx²−y² − (dxz + dyz)/2 − dz² is +0.02, with z along the axis of Vzz. These counts move charge from anions to cations, so they compare only between sites with like neighbours, and to about 0.03 electron. A positive imbalance makes Vzz more positive, but uneven p orbitals, which aren't counted, often outweigh it."]}, "run_times": {"this_property": ["r²SCAN single point with electric field gradients, 2 runs (6 atoms): 17 s (1,620 k-points) and 28 s (3,087 k-points) on 16 vCPUs (AMD EPYC).", "r²SCAN single point (6 atoms, 720 k-points): 45 s on 4 vCPUs (AMD EPYC).", "Together these used 15 vCPU-minutes."]}}